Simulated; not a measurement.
{"formula": "Y4Zn2S", "space_group": "C2/m", "property": "electric field gradients and quadrupole couplings", "method": {"name": "r²SCAN", "program": "dft", "known_error": "These runs use the DFT code's usual PAW data, as the ground state did."}, "notes": ["The gradients are for atoms at rest. Vzz is the tensor's principal value of largest size. A coupling is the size of eQVzz/h, for the isotope's tabulated quadrupole moment Q (Stone, IAEA, INDC(NDS)-0833, 2021). A site's number counts its element's sites in the structure's order.", "The gradients are those of the magnetic state, whose order, uneven filling of the orbitals or slight distortion can give a site a gradient or an asymmetry that the structure's symmetry forbids. Where it makes a site's atoms differ, the largest is given. An NQR line leaves out the hyperfine field of that order, which would split it."], "caution": "Some of these results are doubtful; see the notes after them.", "values": {"sites": {"Y1": {"Vzz_1e21_V_per_m2": -2.88, "asymmetry": 0.66}, "Y2": {"Vzz_1e21_V_per_m2": 3.35, "asymmetry": 0.58}, "Zn": {"Vzz_1e21_V_per_m2": -4.33, "asymmetry": 0.86, "Vzz_axis": "at 24° to its shortest bond (to Zn)", "isotope": "67Zn", "quadrupole_coupling_size_MHz": 12.8, "highest_NQR_line_MHz": 3.45}, "S": {"Vzz_1e21_V_per_m2": -0.88, "asymmetry": 0.74, "isotope": "33S", "quadrupole_coupling_size_MHz": 1.47, "highest_NQR_line_MHz": 0.8}}}, "structure": {"cell": {"a": 12.661, "b": 3.89, "c": 8.637, "beta": 125.46}, "sites": [["Y", "4i", 0.0883, 0, 0.376], ["Y", "4i", 0.326, 0, 0.9132], ["Zn", "4i", 0.3866, 0, 0.3275], ["S", "2a", 0, 0, 0]], "relaxed_in": "r²SCAN", "starting_structure": "a calculated one from the Alexandria database"}, "ground_state": {"method": "r²SCAN", "program": "dft", "energy_above_hull_meV_per_atom": 24, "magnetic_order": "antiferromagnetic"}, "notes_on_the_results": {"notes": ["At Y1, Y2 and S, a coarser mesh of k-points may change the gradient by up to a quarter, or by 0.04 × 10²¹ V/m² where it is small.", "Where the asymmetry is near 1, Vzz's sign and axis say little.", "The remaining notes are on the crystal's structure and ground state.", "DFT often gives a metal weak moments that the real one lacks, so this one's may not be real."]}, "run_times": {"this_property": ["r²SCAN single point with electric field gradients (7 atoms, 2,400 k-points, spin-polarised): 7.4 min on 16 vCPUs (Intel Xeon).", "r²SCAN single point with electric field gradients on a coarser k-mesh as a check (7 atoms, 1,080 k-points, spin-polarised): 92 s on 16 vCPUs (Intel Xeon).", "Together these used 2.4 vCPU-hours."]}}